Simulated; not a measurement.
{"formula": "BaHI3O9", "space_group": "P2_1/c", "property": "point defect", "of": {"defect": "O vacancy", "site": ["O", "4e", 0.2329, 0.6277, 0.4874]}, "method": {"name": "HSE06 supercell at one k-point, with the atoms held where r²SCAN left them after a search in PBEsol, and corrected for its size", "program": "VASP 6.6.1, with our DFT code for the band gap and the permittivities, and pydefect 0.10.1 for the correction", "known_error": "Seven anion vacancies' levels were 0.5 eV from measured ones on average."}, "notes": ["The remaining notes are on the crystal's structure and ground state.", "The gap in r²SCAN is typically 20 to 30% too narrow, by our tests.", "With spin–orbit coupling a gap in r²SCAN is usually too narrow, so it needn't be nearer the real one than the gap without."], "caution": "Some of these results are doubtful; see the notes after them.", "values": {"host_band_gap_eV": 4.74, "stable_charges": null, "transition_levels": [{"charges": "+2/0", "above_valence_band_eV": 1.66, "below_conduction_band_eV": 3.08}, {"charges": "0/-2", "above_valence_band_eV": null, "below_conduction_band_eV": null}]}, "structure": {"cell": {"a": 7.793, "b": 8.038, "c": 13.849, "beta": 92.76}, "sites": [["Ba", "4e", 0.1513, 0.2041, 0.001], ["H", "4e", 0.2817, 0.6635, 0.6759], ["I", "4e", 0.0299, 0.5095, 0.2318], ["I", "4e", 0.3219, 0.6696, 0.9667], ["I", "4e", 0.4335, 0.2054, 0.2715], ["O", "4e", 0.0071, 0.1889, 0.6701], ["O", "4e", 0.0527, 0.5469, 0.6526], ["O", "4e", 0.1623, 0.1031, 0.3287], ["O", "4e", 0.1804, 0.5526, 0.0415], ["O", "4e", 0.2329, 0.6277, 0.4874], ["O", "4e", 0.3375, 0.7019, 0.7367], ["O", "4e", 0.3378, 0.1005, 0.8045], ["O", "4e", 0.4031, 0.2152, 0.1421], ["O", "4e", 0.485, 0.1758, 0.4524]], "relaxed_in": "r²SCAN", "starting_structure": "a measured one from the Crystallography Open Database"}, "ground_state": {"method": "r²SCAN", "program": "our DFT code", "energy_above_hull_meV_per_atom": 0, "magnetic_order": "none"}, "notes_on_the_results": {"notes": ["Charges from +2 to −2 were calculated, in a supercell of 112 atoms whose images lie 11.2 Å apart. There, at one mean-value k-point, away from Γ, VASP relaxed twelve defect structures with PBEsol, and then, with r²SCAN, the best at each charge that the defect held. A relaxation stops, often at its first step in the second functional, once it is predicted to gain under 4 meV more in the first or 8 meV in the second, and that gain is counted. One that runs out of steps may have up to 50 meV left. The size correction (after Kumagai and Oba) uses a static permittivity of 9.0 to 11.4 by axis. Of three sites it is on the one that is lowest at a charge of +2, by 0.09 and 0.16 eV in PBEsol. Its other charges were started only there, and on another site its levels may differ. Of the nine sites that O has, only three were calculated.", "VASP then ran HSE06 on five of the defect's structures and on the perfect cell, with the atoms held. Those are the states that were stable in r²SCAN or might become so, and the hybrid hasn't tested any other charge. The valence-band top is the perfect cell's highest level, moved by r²SCAN's step from its k-point to the true top, and the gap of 4.7 eV is HSE06's by our DFT code. These values leave out spin–orbit coupling, which narrows the ground state's gap by 0.11 eV.", "The study in r²SCAN has these doubts. At a charge of −2, but for the move of the conduction-band bottom to HSE06's, electrons are bound hardly more deeply than in the perfect crystal, if at all, and may lie on the host. So that charge isn't counted. Whether a charge more negative than 0 is stable isn't known, since that turns on an energy that this method can't give. The hybrid ran only on its structures, so a level beside a charge of −2 isn't settled here either.", "As the Fermi level rises through the gap, the defect's charge seems to go from +2 to 0, then −2. (+2/0) lies 1.66 eV above the valence-band top and 3.08 eV below the conduction-band bottom. It takes more than one electron at once, but there the charge +1 lies 0.06 eV higher, so near that a negative U isn't shown. (0/−2) isn't settled, and came out 3.18 eV above the valence-band top and 1.55 eV below the conduction-band bottom. It takes more than one electron at once (negative U), and there the charge −1 lies 0.69 eV higher.", "Counting from the valence-band top, the study from r²SCAN's energies, in the same gap, has (+2/+1) at 1.61 eV; (+1/0) at 1.67 eV; (0/−2) at 3.13 eV. Not all of that study's levels are settled.", "At a charge of +2, its nearest I (at first 1.80 Å away) moves about 0.5 Å outwards. At a charge of 0, its nearest I (at first 1.80 Å away) moves about 0.05 Å inwards. At a charge of −2, one O atom nearby moves 3.5 Å, into the empty site (so that the vacancy is then on that atom's site), and then has 1 H at 0.98 Å.", "At a charge of +2, HSE06 leaves a force of 0.8 eV/Å, net of any in the perfect cell, on an atom, so that state might gain up to some tenths of an eV by relaxing.", "At a charge of −2 the vacancy has moved from the site that is named to a neighbouring one, which may be of another kind. Only the nearest neighbours are listed, so longer bonds may be left out.", "HSE06 often makes so wide a gap too narrow, by a few tenths of an eV or, in the widest, by over 2 eV, so levels may lie further from one edge or both than is given, and one just inside the true gap may be missed.", "The remaining notes are on the crystal's structure and ground state.", "The ground state's band edges weren't searched for again with spin–orbit coupling, so its gap with that may be too wide."]}, "run_times": {"this_property": ["Our DFT code, r²SCAN single point (56 atoms, 12 k-points): 9 s on 16 vCPUs (AMD EPYC).", "Our DFT code, HSE06 single point with band energies (56 atoms, 8 k-points, bands at 2 k-points): 4.8 min on 32 vCPUs (AMD EPYC).", "Our DFT code, r²SCAN single point with band energies (56 atoms, 24 k-points, bands at 4 k-points): 20 s on 16 vCPUs (AMD EPYC).", "Our DFT code, r²SCAN DFPT Γ-point phonons, permittivity and Born charges with their ground state (56 atoms, 12 k-points, further k-points of its own for the field's response): 9.4 min on 16 vCPUs (Intel Xeon).", "pydefect, finite-size charge corrections, 18 runs: 2 to 4 s each on 4 vCPUs, summing to 48 s.", "Its runs, timed or not, include those on the perfect crystal, and the semilocal search for the defect's structures."]}}